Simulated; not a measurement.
{"fragment": "Ir(acac)2", "formula": "IrC10H14O4", "abbreviations": {"acac": "acetylacetonate, C5H7O2"}, "face": "Ir(211)", "about": "Part of a network of reactions for the thermal atomic layer deposition of Ir on itself. The slab was cut from the crystal at rev-vdW-DF2's lattice (a = 3.859 Å), and is 8.5 Å thick, with its lowest 50% of atoms held. It has (111) terraces three atoms wide, between (100) steps. In rev-vdW-DF2's tests of this slab with Cl, CO and an adatom, a finer k-mesh than the energies' moved an energy of adsorption by up to 0.008 eV (0.4%), a wider cell (where the site was the same) by 0.009 eV (0.5%), and more held layers by 0.02 eV (1.2%), where the percentages are of those energies' mean size.", "method": "Plane-wave PAW DFT. rev-vdW-DF2 made the structures and vibrations, from starts that learned potentials proposed, and r²SCAN+rVV10, optB88-vdW and RPBE are single points on those structures. optB88-vdW is close kin to rev-vdW-DF2, so their agreement shows little, and RPBE has no dispersion, so it binds large fragments too weakly. A star marks what is adsorbed. Each fragment is alone in its cell on a clean face, where a film that grows is crowded and rough. Energies are electronic, with no zero-point energy unless they say so. The slab is Ir120, with its lowest 60 atoms held, in a cell of 1.82 nm² by 25 Å, with a dipole correction. Its k-mesh is 2×2 shifted for structures and 2×2 shifted for energies, which are extrapolated from a Gaussian smearing of 0.2 eV. Each energy had a search for lower electronic states. rev-vdW-DF2's also tested for a magnet, and the other methods have spin only where it found one. Free molecules and solids were relaxed in rev-vdW-DF2 too, in cells and meshes of their own, and each method has one cutoff for them and the slab. Atoms count as bonded within 1.22 times the sum of their covalent radii plus 0.1 Å, and hollows of different stacking aren't told apart. Wavenumbers are with the slab held still, so by the reduced mass the stretch of a bond to one of its atoms is too low, by up to about half where that atom is much the lighter.", "search": "The learned potential PET-MAD relaxed 112 starts, which were made by docking it at random sites. It then tried 96 changes to the lowest. Another learned potential relaxed 144 more starts. DFT relaxed 5 of the proposed structures. Its state came from none of those searches' starts, but from a second search or a saddle's descent.", "known_errors": ["Against 9 binding energies of H, O and small molecules on Ru, Rh and Ir, derived from measurements, the mean absolute error was 0.33 eV (29% of the mean size) in rev-vdW-DF2, 0.49 (43%) in r²SCAN+rVV10, 0.33 (29%) in optB88-vdW and 0.29 (25%) in RPBE. In rev-vdW-DF2, all of them were too strong. RPBE's error is mostly that of NH₃ and two alkanes, which it binds too weakly or not at all. In rev-vdW-DF2, 7 differences between them of over 0.2 eV (0.61 on average) were 25% off, and 100% had the right sign. So rev-vdW-DF2 missed our pass mark (0.2 eV and 25%, with differences under 50% off and 85% right in sign). Trends between faces are barely tested. No measured case had a halogen, a precursor or a large ligand, or was on Mo or a compound.", "In all 26 whole reactions that were checked against tabulated enthalpies (of metal halides, carbonyls and RuO₄), all four methods put the way from the gaseous precursor to the film too far uphill, by a mean 1.6 to 1.9 eV a molecule (47% to 57% of the mean size). Their spread doesn't show this error, and how it's shared among the steps is unknown.", "A random 75 early fragments were searched again, about three times as hard and from another seed. In rev-vdW-DF2 that found a state over 0.1 eV lower (3% of a mean formation energy) in 6 of them, by at most 0.8 eV. The larger ones among them had had about 50 to 65 starts on PET-MAD, where later ones have 112."], "first_starts_that_became_something_else_on_PET-MAD": {"Ir(CH3C(O)CC(CH3)O)(acac)* + H*": 6, "Ir(acac)* + acac*": 4, "IrH(CH3C(O)CC(CH3)O)(acac)*": 3, "Ir(CH3C(O)CHC(CH2)O)(acac)* + H*": 1}, "formation_energy_eV": {"reaction": "Ir(solid) + 10 CH4(g) + 4 H2O(g) → Ir(acac)2* + 17 H2(g)", "rev-vdW-DF2": 7.49, "r²SCAN+rVV10": 8.09, "optB88-vdW": 7.23, "RPBE": 12.05, "range": "4.82 eV, 55% of their mean size (0.86 eV without RPBE)", "signs": "agree"}, "in_rev-vdW-DF2": {"bonded": "Ir to 5 Ir; C to 1 Ir (×4); O to 1 Ir (×2)", "bonds_to_the_slab_Å": {"Ir1–Ir(s)": [2.57, 2.65, 2.65, 2.68, 2.79], "C6–Ir(s)": [2.19], "O7–Ir(s)": [2.0], "C8–Ir(s)": [2.16], "C20–Ir(s)": [2.15], "O21–Ir(s)": [2.21], "C22–Ir(s)": [2.19]}, "own_bonds_Å": {"C2–C6": 1.51, "C6–O7": 1.36, "C6–C8": 1.46, "C8–C10": 1.49, "C10–C11": 1.5, "Ir1–O15": 2.14, "C10–O15": 1.26, "C16–C20": 1.51, "Ir1–O21": 2.23, "C20–O21": 1.39, "C20–C22": 1.46, "C22–C24": 1.45, "C24–C25": 1.5, "Ir1–O29": 2.1, "C24–O29": 1.27}, "bader_charge_e": -0.46, "bader_charges_e": {"Ir1": 0.6, "C2": 0.04, "C6": 0.51, "O7": -0.97, "C8": -0.12, "C10": 0.83, "C11": 0.01, "O15": -1.08, "C16": 0.03, "C20": 0.46, "O21": -0.94, "C22": -0.12, "C24": 0.82, "C25": 0.01, "O29": -1.06}, "work_function_eV": {"clean": 5.53, "with_it": 4.51}, "d_band_centre_of_the_bonded_atoms_when_clean_eV": -2.05, "largest_move_of_a_slab_atom_Å": 0.16, "wavenumbers_cm-1": "59 67 73 83 92 100 107 117 126 132 149 164 171 184 196 207 215 218 229 233 263 309 317 324 331 378 384 415 425 506 519 534 556 584 590 597 648 756 791 801 860 880 907 954 963 980 988 992 992 1001 1009 1114 1122 1195 1201 1209 1218 1327 1332 1335 1350 1350 1384 1385 1403 1408 1411 1411 1412 1423 1426 1471 1501 2919 2920 2923 2927 2983 2987 2994 3004 3004 3030 3030 3049 3057 3058", "poses_and_their_eV_above_it_on_the_structures_mesh": [["Ir to 5 Ir; C to 1 Ir (×4); O to 1 Ir (×2)", 0.0], ["Ir to 5 Ir; C to 1 Ir (×3); O to 1 Ir (×2)", 0.15], ["Ir to 5 Ir; C to 1 Ir (×4); O to 1 Ir (×2)", 0.26], ["Ir to 5 Ir; C to 1 Ir (×4); O to 1 Ir", 0.61], ["Ir to 1 Ir; C to 1 Ir (×2)", 0.7]], "structure_Å": "Ir1 0.00 0.00 0.82; C2 5.48 2.67 2.74; H3 6.30 3.18 2.22; H4 5.45 3.03 3.78; H5 5.68 1.59 2.75; C6 4.17 2.98 2.07; O7 3.91 4.31 1.97; C8 3.06 2.03 2.05; H9 3.28 1.02 2.42; C10 1.64 2.38 2.29; C11 1.27 3.67 2.96; H12 1.19 4.47 2.20; H13 2.04 3.99 3.68; H14 0.29 3.55 3.44; O15 0.68 1.58 2.10; C16 -3.78 -1.19 2.66; H17 -4.23 -2.18 2.54; H18 -4.42 -0.44 2.16; H19 -3.73 -0.94 3.74; C20 -2.39 -1.15 2.09; O21 -1.84 0.12 2.07; C22 -1.54 -2.33 2.27; H23 -2.08 -3.21 2.64; C24 -0.12 -2.35 2.54; C25 0.47 -3.55 3.21; H26 0.22 -4.45 2.63; H27 1.56 -3.45 3.28; H28 0.04 -3.68 4.22; O29 0.67 -1.41 2.22; Ir(s) -0.22 1.29 -1.39; Ir(s) 0.30 -1.45 -1.37; Ir(s) 2.16 0.28 -0.68; Ir(s) -2.43 0.86 0.07; Ir(s) -1.91 -1.92 0.14; Ir(s) 3.94 2.09 0.08; Ir(s) 3.50 4.81 0.07"}, "run_times": ["a search for a fragment's poses with the learned potential PET-MAD (149 atoms): 2,235 s on 16 vCPUs (Intel Xeon).", "relaxations with a learned potential, and not DFT (149 atoms): 48 s on one shared H100.", "rev-vdW-DF2 relaxation of a slab, 6 runs (120 to 149 atoms): 117 to 1,548 s each on 16 vCPUs (AMD EPYC, Intel Xeon).", "rev-vdW-DF2 single point on a slab, with a search for lower electronic states, 3 runs (120 to 149 atoms): 74 to 692 s each on 16 vCPUs (AMD EPYC).", "r²SCAN+rVV10 single point on a slab, with a search for lower electronic states, 2 runs (120 to 149 atoms): 294 to 389 s each on 16 vCPUs (AMD EPYC).", "optB88-vdW single point on a slab, with a search for lower electronic states, 2 runs (120 to 149 atoms): 106 to 248 s each on 16 vCPUs (AMD EPYC, Intel Xeon).", "RPBE single point on a slab, with a search for lower electronic states, 2 runs (120 to 149 atoms): 81 to 94 s each on 16 vCPUs (AMD EPYC, Intel Xeon).", "rev-vdW-DF2 force constants of an adsorbate by finite differences in the DFT code, 5 runs (149 atoms): 1,476 to 2,022 s each on 16 vCPUs (AMD EPYC)."]}